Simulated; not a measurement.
{"material": "amorphous Co₆₀B₂₉Al₁₁", "nominal_atomic_percent": {"Al": 11.0, "B": 29.0, "Co": 60.0}, "how_its_cells_were_made": "The learned potential PET-OMat-S 1.0 cooled 4 melts of about 100 atoms (starting temperature 2500 to 2800 K) at 70 to 76 K/ps, with its pressure corrected to DFT's, to 45% of their starting temperature, and then to 300 K in a few ps. VASP, in r²SCAN at one k-point, with collinear spin from a ferromagnetic start, then relaxed each glass's atoms and volume at 0 K. So fast a quench leaves more disorder than a real glass has, and the composition may really crystallise or unmix.", "cell": "Number 2 of 4. One cell's values scatter about the glass's.", "atoms_in_the_cell": {"Al": 11, "B": 29, "Co": 60}, "structure": {"method": "A learned potential's quench, relaxed in r²SCAN by VASP.", "cubic_cell_side_angstrom": 9.806, "positions_angstrom": {"Al": [[8.37, 5.59, 1.28], [5.35, 9.63, 0.94], [2.93, 6.97, 9.1], [9.19, 8.01, 0.65], [5.58, 0.26, 7.33], [6.16, 3.4, 8.38], [7.0, 1.99, 0.61], [9.67, 1.53, 0.17], [5.09, 8.0, 3.3], [5.09, 4.94, 6.65], [7.5, 6.89, 3.61]], "B": [[5.05, 0.22, 4.96], [7.44, 4.56, 2.97], [4.36, 8.44, 5.56], [9.13, 9.41, 8.55], [8.82, 1.63, 6.27], [2.87, 2.45, 5.28], [0.24, 8.4, 5.0], [8.75, 5.59, 8.79], [7.7, 1.44, 3.14], [1.19, 6.63, 7.62], [5.13, 1.88, 1.88], [9.41, 2.71, 7.67], [2.06, 5.12, 8.16], [0.19, 4.04, 0.55], [2.9, 5.64, 4.89], [8.79, 4.9, 5.75], [3.41, 8.5, 7.03], [5.47, 7.7, 9.46], [7.32, 7.7, 7.11], [5.93, 6.28, 0.88], [6.53, 6.64, 5.87], [0.34, 3.17, 3.4], [2.46, 9.8, 7.68], [6.14, 3.08, 5.15], [3.03, 2.83, 0.22], [1.51, 6.06, 3.67], [2.82, 9.04, 0.83], [1.16, 9.29, 3.69], [4.47, 5.31, 1.2]], "Co": [[3.05, 6.47, 6.79], [9.28, 5.05, 3.83], [8.5, 9.36, 6.52], [1.24, 8.69, 9.1], [6.91, 1.19, 5.35], [4.93, 5.66, 9.03], [8.13, 0.19, 1.52], [0.71, 6.01, 9.52], [7.44, 5.56, 7.27], [6.4, 8.57, 5.33], [6.88, 7.92, 1.6], [1.29, 8.41, 6.68], [5.29, 7.55, 7.37], [4.41, 4.1, 4.49], [2.25, 1.01, 9.47], [3.96, 3.55, 2.14], [0.52, 0.61, 5.27], [0.07, 4.79, 7.4], [8.33, 9.24, 3.9], [5.7, 5.67, 2.77], [8.66, 3.26, 1.93], [0.12, 7.46, 3.25], [3.94, 9.04, 8.93], [4.76, 2.37, 6.43], [1.79, 7.3, 1.53], [0.52, 3.01, 5.63], [2.47, 7.7, 4.6], [1.46, 2.83, 1.6], [3.3, 5.87, 2.86], [4.32, 1.79, 3.96], [8.44, 3.68, 9.16], [0.53, 0.9, 7.64], [4.72, 1.78, 9.41], [2.0, 1.55, 3.65], [2.05, 3.99, 3.9], [1.28, 3.26, 8.83], [7.85, 1.31, 8.19], [6.29, 2.95, 3.08], [9.66, 1.27, 3.0], [0.9, 6.11, 5.56], [3.7, 3.79, 8.35], [6.88, 4.9, 4.87], [3.13, 9.22, 2.94], [4.77, 6.54, 4.97], [3.33, 1.22, 1.64], [6.26, 4.23, 0.91], [6.06, 0.37, 3.13], [2.52, 4.16, 6.33], [2.7, 4.84, 0.49], [3.1, 0.25, 5.59], [0.91, 5.15, 2.01], [9.14, 7.45, 8.01], [7.2, 6.64, 9.28], [7.13, 8.93, 8.89], [8.57, 7.08, 5.57], [2.63, 1.96, 7.28], [8.3, 2.91, 4.35], [1.03, 9.6, 1.7], [7.72, 3.28, 6.59], [4.25, 7.45, 1.19]]}}, "density": {"method": "The volume that VASP's r²SCAN gave after the learned potential's quench.", "known_error": "Against 31 measured amorphous metals it was 3% high on average, and its root-mean-square error in a change was 9%.", "g_per_cm3": 7.3}}